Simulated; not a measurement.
{"material": "amorphous SiO₂/largely crystalline HfO₂ with an oxide layer of 75% Na and 25% Ti", "family": "dipole layers between amorphous silica and largely crystalline hafnia", "design": {"dopant": "Ti", "codopant": "Na", "share": 75}, "added_cations_1e14_per_cm2": {"Na": 5.44, "Ti": 1.81}, "method": "Learned potentials made this structure. NEP89 quenched the two films, and PET-MAD relaxed them, and then, with every mass set to 25 u, melted the middle of the stack at 5000 K, held it at 3200 K for 4.5 ps, cooled it to 1400 K in 9 ps and then to 100 K, and relaxed it. r²SCAN at 500 eV (PAW, Γ point, dipole correction) then relaxed it for up to 12 steps, towards 0.12 eV/Å. Atoms tagged 0 stayed where the potentials put them, and those tagged 2 moved as one body. The undoped stacks' and crystalline oxides' values were calculated beforehand in the DFT code, with the same PAW files. A threshold shift is the vacuum step of a blank, which is the same stack with a layer of HfO₂, less this stack's.", "check_against_measurements": "This method missed its check: for six elements, differences between mean shifts were 0.32 V off, where 0.25 was allowed and predicting no change gives 0.44. That supports a large change's direction, and not its size. The other quantities are unchecked. No measured shift was compared for Na. Measured with Ti alone, in other stacks: about +0.25 V for 1 nm of its oxide (Maeng et al., Applied Physics Letters 96, 082905, 2010).", "limits": "There is no silicon channel, gate metal or fixed charge, and the layer was put at the interface by hand. The potentials have no explicit long-range electrostatics. PET-MAD's energies favour large dipoles more than r²SCAN's do, so it probably exaggerates differences between layers. The slab's free faces can set its gap. The melt's height is fixed by an assumed volume for each oxide, which the added thickness mostly repeats.", "note": "This is one small glass. Its step scatters from glass to glass by 0.6 to 1.2 V, depending on the layer, so only the mean of many is a prediction. A state's shares are as the DFT code divides it among the atoms, and another division would give other shares.", "zero_of_the_shifts": "The blank only adds HfO₂ to HfO₂, which should shift nothing, yet its vacuum step lies 0.26 ± 0.05 V from that of the stack with no layer, for an unknown cause. So the zero of these shifts is unsure by about that much, and those from the blank were mostly more negative than the measured ones.", "threshold_shift_of_all_cells_V": {"mean": -1.309, "standard_error": 0.075, "cells": 128, "mean_from_the_stack_with_no_layer": -1.045}, "r2SCAN": {"vacuum_step_hafnia_less_silica_eV": -1.405, "slab_gap_eV": 3.614, "highest_filled_state_shares": {"Si": 0.05, "O": 0.93, "Hf": 0.0, "Na": 0.02, "Ti": 0.0}, "lowest_empty_state_shares": {"Si": 0.0, "O": 0.24, "Hf": 0.08, "Na": 0.01, "Ti": 0.67}, "threshold_shift_V": 0.013, "largest_force_left_eV_per_angstrom": 0.109, "dopants": {"Na": {"effective_coordination_number": 4.56, "oxygen_bond_angstrom": 2.362, "share_of_its_oxygens_on_Si": 0.45, "share_of_its_oxygens_on_Hf": 0.73}, "Ti": {"effective_coordination_number": 3.96, "oxygen_bond_angstrom": 1.824, "share_of_its_oxygens_on_Si": 0.38, "share_of_its_oxygens_on_Hf": 0.62}}, "Si_O_Si_bridges": 43, "oxygens_on_one_Si": 10, "O_O_bonds": 0}, "structure_from_the_learned_potentials": {"cell_angstrom": [10.5, 10.5, 28.0], "elements": "Si O O O O O O O O O Si Si O Si O O O O O Si O O Si Si Si O O Si O O O O O Si Si Si Si O O O Si O Si O O Si O Si O O O O O O O Si Si O O Si O Si Si O O Si O O O O O Si Hf Hf O Hf Hf O O O Hf O Hf O O O O O O O O O O O Hf Hf O O O O O O O O O O O Hf O O O Hf O Hf Hf O Hf O O Hf O Hf Hf O O Hf O O Hf O O Hf Hf O Hf O O O Hf O Hf O O Hf Na O Ti Na O Na Na O O Ti Na O O O Na", "tags": "010010000000111110100001100110100011110101010110101010110010011000011110111212122212222222211122112221121221121212111212122211122111212111121221111111111111111", "positions_angstrom": [[1.001, 0.464, 6.302], [7.797, 7.574, 12.738], [0.733, 9.462, 5.675], [10.414, 1.648, 5.96], [0.806, 9.15, 10.072], [9.079, 9.995, 8.639], [3.467, 5.588, 7.514], [7.79, 6.24, 5.314], [2.524, 7.428, 5.689], [0.857, 7.606, 7.627], [3.625, 1.691, 6.765], [9.263, 5.832, 5.896], [7.374, 10.2, 12.812], [1.939, 9.218, 11.25], [5.865, 4.715, 14.087], [10.258, 3.528, 10.526], [9.338, 5.288, 12.101], [1.061, 4.887, 7.863], [6.393, 9.49, 15.232], [0.24, 6.236, 8.256], [2.949, 3.075, 7.252], [9.174, 3.035, 7.993], [0.988, 7.881, 6.024], [9.553, 4.992, 10.532], [2.725, 4.128, 11.422], [4.939, 6.402, 5.366], [7.831, 2.153, 5.936], [3.704, 1.227, 11.676], [10.444, 6.166, 9.847], [4.55, 7.909, 7.446], [4.794, 1.444, 10.464], [6.599, 3.22, 7.993], [0.977, 0.293, 7.908], [2.572, 4.368, 8.126], [9.482, 2.132, 10.899], [0.08, 10.324, 9.187], [0.108, 5.084, 13.136], [7.519, 9.052, 10.48], [10.41, 6.859, 5.304], [3.036, 7.962, 10.994], [3.802, 6.824, 6.481], [8.012, 2.279, 10.172], [9.294, 2.764, 6.37], [8.11, 4.812, 9.758], [5.089, 1.95, 6.098], [4.622, 8.19, 10.632], [2.765, 4.284, 9.775], [7.906, 3.385, 8.97], [2.802, 2.566, 11.79], [3.947, 0.714, 7.999], [1.487, 9.054, 12.784], [9.305, 6.053, 7.521], [10.416, 1.012, 10.253], [6.349, 5.993, 7.476], [1.421, 4.844, 12.162], [4.302, 4.715, 13.872], [7.565, 9.588, 8.97], [6.233, 4.165, 5.539], [0.238, 6.428, 14.048], [6.339, 5.727, 5.869], [6.504, 0.295, 8.744], [4.964, 0.426, 9.21], [7.102, 8.772, 12.037], [2.498, 0.951, 5.854], [7.126, 8.416, 7.95], [6.422, 2.822, 6.406], [9.533, 4.225, 5.644], [10.284, 4.021, 14.306], [5.443, 7.076, 9.747], [3.959, 4.864, 12.204], [4.584, 9.449, 9.665], [5.906, 7.376, 8.181], [1.836, 5.063, 18.376], [1.521, 1.658, 18.871], [4.377, 0.702, 13.044], [8.765, 7.12, 22.267], [3.166, 7.194, 16.037], [1.761, 8.374, 20.683], [3.474, 9.369, 19.078], [1.764, 0.399, 20.878], [3.514, 9.786, 21.167], [5.264, 8.374, 20.685], [10.149, 5.458, 15.828], [0.017, 5.97, 22.691], [3.514, 3.163, 22.638], [8.764, 5.647, 20.881], [0.014, 8.41, 22.64], [5.262, 3.124, 20.682], [7.01, 3.162, 22.637], [7.013, 8.412, 22.642], [3.515, 0.723, 22.691], [7.05, 1.952, 17.91], [0.122, 7.262, 18.688], [4.964, 7.492, 16.706], [3.514, 4.535, 21.167], [0.014, 9.785, 21.169], [3.574, 4.37, 19.125], [1.557, 8.56, 16.396], [0.014, 3.162, 22.636], [7.013, 0.723, 22.696], [1.764, 3.125, 20.682], [8.595, 9.522, 17.265], [8.832, 6.8, 16.477], [3.515, 5.972, 22.694], [2.949, 6.89, 18.182], [8.763, 8.374, 20.685], [5.266, 0.399, 20.877], [5.26, 2.929, 18.578], [0.004, 4.487, 19.079], [5.263, 5.649, 20.878], [3.566, 6.047, 14.504], [7.013, 9.785, 21.171], [4.886, 3.638, 16.819], [1.765, 7.119, 22.265], [8.704, 3.257, 18.468], [8.952, 4.049, 16.684], [7.05, 0.166, 16.814], [8.763, 0.398, 20.882], [3.477, 8.972, 14.792], [5.264, 1.87, 22.265], [1.804, 3.18, 17.38], [8.764, 1.87, 22.267], [5.263, 7.12, 22.267], [7.012, 5.973, 22.691], [6.925, 4.234, 19.06], [1.439, 9.754, 14.741], [10.153, 1.92, 18.308], [0.014, 0.722, 22.692], [1.765, 1.872, 22.265], [9.979, 10.118, 14.399], [1.508, 5.691, 16.486], [1.647, 8.529, 18.506], [7.012, 4.536, 21.166], [0.681, 10.214, 18.92], [0.015, 4.536, 21.166], [3.477, 3.445, 14.485], [3.571, 1.678, 18.336], [6.197, 9.837, 18.451], [8.734, 7.81, 18.208], [1.767, 5.65, 20.875], [3.351, 2.389, 16.146], [3.51, 8.413, 22.637], [8.763, 3.124, 20.683], [5.172, 8.192, 18.562], [8.419, 8.193, 14.748], [6.928, 7.176, 18.684], [4.884, 10.181, 14.562], [6.468, 5.692, 16.85], [4.893, 0.955, 15.867], [2.363, 6.894, 12.858], [6.952, 5.59, 12.377], [7.998, 1.321, 15.221], [5.438, 8.509, 11.997], [8.651, 0.638, 13.697], [10.36, 2.187, 15.853], [2.661, 0.138, 11.093], [1.951, 0.988, 15.455], [9.284, 1.875, 12.473], [6.736, 3.159, 15.35]]}, "structure_after_r2SCAN": {"cell_angstrom": [10.5, 10.5, 28.0], "elements": "Si O O O O O O O O O Si Si O Si O O O O O Si O O Si Si Si O O Si O O O O O Si Si Si Si O O O Si O Si O O Si O Si O O O O O O O Si Si O O Si O Si Si O O Si O O O O O Si Hf Hf O Hf Hf O O O Hf O Hf O O O O O O O O O O O Hf Hf O O O O O O O O O O O Hf O O O Hf O Hf Hf O Hf O O Hf O Hf Hf O O Hf O O Hf O O Hf Hf O Hf O O O Hf O Hf O O Hf Na O Ti Na O Na Na O O Ti Na O O O Na", "tags": "010010000000111110100001100110100011110101010110101010110010011000011110111212122212222222211122112221121221121212111212122211122111212111121221111111111111111", "positions_angstrom": [[1.001, 0.464, 6.302], [7.806, 7.603, 12.735], [0.733, 9.462, 5.675], [10.414, 1.648, 5.96], [0.802, 9.142, 10.031], [9.079, 9.995, 8.639], [3.467, 5.588, 7.514], [7.79, 6.24, 5.314], [2.524, 7.428, 5.689], [0.857, 7.606, 7.627], [3.625, 1.691, 6.765], [9.263, 5.832, 5.896], [7.356, 10.248, 12.741], [1.947, 9.242, 11.186], [5.872, 4.785, 13.977], [10.267, 3.542, 10.47], [9.305, 5.272, 12.067], [1.061, 4.887, 7.863], [6.395, 9.566, 15.156], [0.24, 6.236, 8.256], [2.949, 3.075, 7.252], [9.174, 3.035, 7.993], [0.988, 7.881, 6.024], [9.547, 4.999, 10.502], [2.714, 4.151, 11.384], [4.939, 6.402, 5.366], [7.831, 2.153, 5.936], [3.679, 1.266, 11.609], [10.438, 6.185, 9.843], [4.55, 7.909, 7.446], [4.79, 1.489, 10.424], [6.599, 3.22, 7.993], [0.977, 0.293, 7.908], [2.572, 4.368, 8.126], [9.496, 2.156, 10.875], [0.075, 10.329, 9.178], [0.095, 5.103, 13.074], [7.522, 9.032, 10.467], [10.41, 6.859, 5.304], [3.035, 7.98, 10.952], [3.802, 6.824, 6.481], [8.016, 2.285, 10.172], [9.294, 2.764, 6.37], [8.1, 4.822, 9.739], [5.089, 1.95, 6.098], [4.628, 8.196, 10.622], [2.773, 4.293, 9.751], [7.906, 3.385, 8.97], [2.762, 2.588, 11.747], [3.947, 0.714, 7.999], [1.475, 9.088, 12.711], [9.305, 6.053, 7.521], [10.413, 1.009, 10.253], [6.349, 5.993, 7.476], [1.409, 4.88, 12.102], [4.308, 4.787, 13.769], [7.565, 9.588, 8.97], [6.233, 4.165, 5.539], [0.192, 6.472, 13.953], [6.339, 5.727, 5.869], [6.504, 0.295, 8.744], [4.968, 0.436, 9.202], [7.1, 8.789, 12.025], [2.498, 0.951, 5.854], [7.126, 8.416, 7.95], [6.422, 2.822, 6.406], [9.533, 4.225, 5.644], [10.325, 4.049, 14.252], [5.445, 7.075, 9.744], [3.964, 4.906, 12.106], [4.608, 9.46, 9.667], [5.906, 7.376, 8.181], [1.806, 5.183, 18.23], [1.486, 1.755, 18.704], [4.356, 0.753, 12.973], [8.719, 7.234, 22.081], [3.158, 7.284, 15.89], [1.716, 8.488, 20.496], [3.437, 9.491, 18.892], [1.719, 0.514, 20.691], [3.468, 9.9, 20.98], [5.218, 8.488, 20.498], [10.13, 5.532, 15.735], [-0.029, 6.084, 22.504], [3.468, 3.278, 22.451], [8.718, 5.762, 20.695], [-0.032, 8.524, 22.453], [5.217, 3.238, 20.495], [6.964, 3.276, 22.45], [6.968, 8.527, 22.456], [3.47, 0.837, 22.505], [7.018, 2.036, 17.784], [0.111, 7.351, 18.552], [4.955, 7.562, 16.539], [3.469, 4.649, 20.98], [-0.032, 9.899, 20.983], [3.549, 4.487, 18.946], [1.515, 8.647, 16.249], [-0.031, 3.276, 22.449], [6.967, 0.837, 22.509], [1.719, 3.239, 20.495], [8.584, 9.589, 17.158], [8.82, 6.871, 16.384], [3.469, 6.087, 22.507], [2.947, 7.017, 18.044], [8.718, 8.489, 20.498], [5.22, 0.513, 20.691], [5.242, 3.051, 18.406], [-0.052, 4.603, 18.886], [5.217, 5.763, 20.692], [3.56, 6.118, 14.377], [6.968, 9.899, 20.985], [4.87, 3.736, 16.644], [1.72, 7.234, 22.078], [8.662, 3.349, 18.295], [8.863, 4.133, 16.511], [7.048, 0.237, 16.72], [8.717, 0.512, 20.696], [3.46, 9.054, 14.694], [5.219, 1.984, 22.078], [1.765, 3.308, 17.219], [8.718, 1.985, 22.08], [5.218, 7.234, 22.081], [6.967, 6.088, 22.505], [6.887, 4.35, 18.876], [1.426, 9.845, 14.632], [10.13, 2.031, 18.114], [-0.031, 0.837, 22.505], [1.72, 1.986, 22.078], [9.962, 10.174, 14.313], [1.499, 5.815, 16.351], [1.616, 8.634, 18.339], [6.967, 4.65, 20.98], [0.63, 10.309, 18.753], [-0.031, 4.65, 20.979], [3.47, 3.514, 14.343], [3.524, 1.799, 18.157], [6.176, 9.906, 18.34], [8.704, 7.886, 18.117], [1.721, 5.764, 20.688], [3.317, 2.484, 16.016], [3.464, 8.528, 22.45], [8.718, 3.238, 20.496], [5.13, 8.251, 18.404], [8.464, 8.293, 14.693], [6.884, 7.261, 18.543], [4.875, 10.247, 14.488], [6.493, 5.812, 16.604], [4.859, 1.027, 15.77], [2.293, 6.92, 12.772], [6.929, 5.65, 12.242], [7.99, 1.387, 15.142], [5.44, 8.51, 11.988], [8.633, 0.689, 13.63], [10.323, 2.268, 15.713], [2.654, 0.166, 11.013], [1.917, 1.074, 15.356], [9.315, 1.94, 12.455], [6.761, 3.242, 15.233]]}, "run_times": ["melt and quench of 2 cells with the learned potential PET-MAD, 64 runs (159 atoms): 2,550 to 6,234 s each on 4 vCPUs (AMD EPYC, Intel Xeon).", "r²SCAN relaxation, 128 runs (159 atoms): 99 to 938 s each on 16 vCPUs (AMD EPYC, Intel Xeon).", "HSE06 single point, 4 runs (159 atoms): 542 to 815 s each on 16 vCPUs (AMD EPYC, Intel Xeon)."]}